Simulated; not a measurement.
{"formula": "Mg6Cu16Si7", "space_group": "Fm-3m", "property": "orbital make-up of the electronic states", "method": {"name": "r²SCAN, with Löwdin's projections of the states", "program": "our DFT code", "known_error": "In our tests on 61 crystals, our DFT code and VASP agreed within 0.05 eV on a centre and 1 point on a share nine times in ten, but another choice of orbitals often changes a share by 10 to 60% of itself, and typically moves a centre by 0.1 eV, or by 0.3 for an early metal's d and 0.7 for a metal's p."}, "notes": ["Our DFT code projects the states on free atoms' orbitals, made orthogonal by Löwdin's method, and our own script averages over energy, so counts and shares are approximate.", "A shell's centre is the mean energy of the middle 80% of its filled states, over all its element's atoms, and its marks are the means around their 10% and 90% points. Its count includes its share of the bonds, so a formally empty shell has one too.", "Energies are from the Fermi level, and states are counted down to −12 eV, or −17 for Si 3p. A shell may have gaps between its marks, so its centre is a mean and needn't be a level. Weight in a distant band can pull a mark far out, and the centre too.", "Densities of states are of both spins, and are converged to about 5%, except beside narrow peaks and in dips. Those at the Fermi level are averaged over about 0.1 eV, so beside a steep edge they take in its tail."], "caution": "Some of these results are doubtful; see the notes after them.", "structure": {"cell": {"a": 11.584}, "sites": [["Mg", "24e", 0.2965, 0, 0], ["Cu", "32f", 0.1201, 0.1201, 0.1201], ["Cu", "32f", 0.3319, 0.3319, 0.3319], ["Si", "4a", 0, 0, 0], ["Si", "24d", 0, 0.25, 0.25]], "relaxed_in": "r²SCAN", "starting_structure": "a measured one from the Crystallography Open Database"}, "values": {"filled_shells": {"Cu 3d": {"electrons_per_atom": 9.8, "centre_eV": -3.95, "lower_mark_eV": -5.3, "upper_mark_eV": -2.8}, "Si 3p": {"electrons_per_atom": 3.8, "centre_eV": -4.28, "lower_mark_eV": -7.1, "upper_mark_eV": -0.9}}, "states_at_the_fermi_level_per_eV_per_atom": 0.19, "mean_states_per_eV_per_atom_in_ranges_from_the_fermi_level": {"−1.5 to 0 eV": 0.28, "−0.3 to 0 eV": 0.21, "0 to 0.3 eV": 0.18, "0 to 1.5 eV": 0.22}, "shares_at_the_fermi_level_percent": {"Si 3p": 32, "Cu 3d": 18, "the rest": 51}, "states_at_the_fermi_level_per_eV_per_atom_of_its_element": {"Cu 3d": 0.062, "Si 3p": 0.25}}, "ground_state": {"method": "r²SCAN", "program": "our DFT code", "energy_above_hull_meV_per_atom": 0, "magnetic_order": "none"}, "notes_on_the_results": {"notes": ["Within 1.5 eV of the Fermi level the density of states, per eV and atom and averaged over about 0.1 eV, is highest (0.36) at −0.65 eV. Within 1.5 eV of the Fermi level it is lowest (0.15) at +0.85 eV.", "The rest of the states lies in shells that aren't named, such as most elements' outer s, or in no orbital, as between the atoms. At the Fermi level it is so large that the named shells are a poor description. Most metals' empty p shells aren't projected on, so their neighbours' counts and shares take in part of that weight."]}, "run_times": {"this_property": ["Our DFT code, r²SCAN single point with density of states (29 atoms, 6×6×6 k-mesh, 10×10×10 k-mesh for the density of states): 38 s on 16 vCPUs (AMD EPYC)."]}}